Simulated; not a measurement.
{"formula": "Ca7CrN6", "space_group": "Pbcn", "property": "relaxed structure and formation energy", "method": {"name": "r²SCAN", "program": "dft", "known_error": "On compounds other than oxides and halides in our tests, it missed measured formation enthalpies by 0.06 eV per atom and volumes by 1.6% on average. Its competing phases and elements may have used any of our builds. Put on one zero, their energies agreed within 0.13 meV per atom in nine of ten, but about one magnetic run in fifty ended in another state."}, "notes": ["A learned potential took the relaxation's first steps, and DFT finished it. No distortion of lower symmetry was looked for, except any that an order of spins or orbitals brings, so the crystal may be unstable against one.", "The hull is built from a list of measured and predicted phases of these elements, in the same method. Most of those were relaxed by a learned potential and then loosely by DFT, which in a few left the potential's cell as it was.", "In our tests the cohesive energies of 22 transition metals missed by 0.4 eV per atom on average, and a compound carries its elements' errors in proportion.", "A label such as Ca1 counts that element's sites, in the structure's order.", "The formation energy is relative to fcc Ca, antiferromagnetic bcc Cr and N₂ molecules.", "Our list of phases has no other structure of this formula, so none was compared.", "The relaxed crystal is itself among the listed phases, one from the Materials Project.", "Its gap is called direct or indirect in the zone of the magnetic cell, which is twice as large as the crystal's primitive cell and folds its bands.", "r²SCAN can choose the wrong magnetic order, or give one to a crystal that really has none."], "caution": "Some of these results are doubtful; see the notes after them.", "structure": {"cell": {"a": 10.84, "b": 6.178, "c": 13.008}, "sites": [["Ca", "4c", 0, 0.0581, 0.25], ["Ca", "8d", 0.0377, 0.2316, 0.523], ["Ca", "8d", 0.2051, 0.3917, 0.1179], ["Ca", "8d", 0.2303, 0.3524, 0.8734], ["Cr", "4c", 0, 0.5661, 0.25], ["N", "8d", 0.0488, 0.3933, 0.3574], ["N", "8d", 0.1296, 0.2571, 0.7075], ["N", "8d", 0.1661, 0.0919, 0.9952]], "relaxed_in": "r²SCAN", "before_relaxation": {"source": "a calculated one from the Materials Project", "space_group": "Pbcn", "cell": {"a": 11.038, "b": 6.251, "c": 12.979}, "sites": [["Ca", "4c", 0, 0.0582, 0.25], ["Ca", "8d", 0.0359, 0.2321, 0.5221], ["Ca", "8d", 0.209, 0.3899, 0.1209], ["Ca", "8d", 0.2281, 0.3491, 0.8747], ["Cr", "4c", 0, 0.564, 0.25], ["N", "8d", 0.0518, 0.395, 0.3563], ["N", "8d", 0.1255, 0.264, 0.7061], ["N", "8d", 0.1649, 0.0881, 0.9973]]}}, "values": {"formation_energy_eV_per_atom": -1.02, "energy_above_hull_meV_per_atom": 36, "cohesive_energy_eV_per_atom": 4.36, "band_gap_eV": 0.67, "gap_is_direct": false, "least_direct_gap_eV": 0.72, "density_g_per_cm3": 3.18, "volume_Å3_per_atom": 15.56, "magnetic_order": "antiferromagnetic", "kind_of_order_is_decided_in_this_method": true, "net_moment_μB_per_formula_unit": 0.0, "dimensions_of_bonding": 3, "is_polar": false, "nearest_neighbours_Å": {"Cr–N": 1.84, "Ca–N": 2.33}, "neighbours": {"Ca1": "4 N (2 at 2.46 and 2 at 2.55 Å) [CaN₄, with angles of 72, 76 and 130°]", "Ca2 and Ca4": "5 N (4 at 2.36 to 2.60 and 1 at 2.84 to 2.94 Å) [more N from 3.41 Å]", "Ca3": "5 N at 2.33 to 2.77 Å", "Cr": "4 N (2 at 1.84 and 2 at 1.86 Å) [CrN₄ tetrahedron]", "N1": "1 Cr at 1.84 Å and 6 Ca at 2.38 to 2.94 Å", "N2": "1 Cr at 1.86 Å and 5 Ca at 2.33 to 2.60 Å", "N3": "6 Ca at 2.36 to 2.48 Å"}, "shortest_distances_of_other_pairs_Å": {"Ca–Cr": 3.01, "Ca–Ca": 3.04}, "lowest_mixture_of_other_formulas": [{"formula": "Ca3CrN4", "space_group": "Pbca", "share_of_atoms": 0.571, "formation_energy_eV_per_atom": -1.176, "structure_is_by_analogy": true}, {"formula": "Ca2N", "space_group": "R-3m", "share_of_atoms": 0.429, "formation_energy_eV_per_atom": -0.897, "structure_is_from": "the Materials Project"}], "energy_above_that_mixture_meV_per_atom": 36}, "notes_on_the_results": {"notes": ["Through its 4 to 5 N, each Ca shares edges with 0 to 7 Ca and 1 to 2 Cr, and corners with 10 to 18 Ca (Ca–N–Ca 77 to 169°) and 0 to 1 Cr. Through its 4 N, Cr shares edges with 8 Ca, and corners with 6 Ca.", "Without a U, the gap in r²SCAN of a compound with moments on an open d shell can be several times too narrow."]}, "run_times": {"relaxation_and_ground_state": ["The learned potential PET-OMat, first guess at the structure, which DFT may not use (56 atoms): 9 s on 4 vCPUs (Intel Xeon).", "r²SCAN single point, 8 runs (spin-polarised): from 46 s (56 atoms, 12 k-points) to 7.9 min (112 atoms, 8 k-points, light settings) on 4 vCPUs, summing to 26 min.", "r²SCAN single point, 8 runs: from 19 s (56 atoms, 16 k-points, light settings) to 2.2 min (56 atoms, 72 k-points, spin-polarised) on 16 vCPUs (AMD EPYC), summing to 6.7 min.", "r²SCAN single point, 4 runs (spin-polarised): from 4 s (112 atoms, 8 k-points, light settings) to 8 s (112 atoms, 36 k-points) on one H100 GPU, summing to 21 s.", "r²SCAN relaxation (56 atoms, 24 k-points, spin-polarised, 6 steps): 60 s on 16 vCPUs (AMD EPYC).", "r²SCAN single point with band energies, 2 runs (112 atoms, 36 k-points, spin-polarised): 7.9 min (bands at 26 k-points) and 11 min (bands at 48 k-points) on 16 vCPUs (AMD EPYC).", "Together these used 8.7 vCPU-hours and 21 s of an H100."]}}